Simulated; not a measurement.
{"formula": "Ba2MnRhO6", "space_group": "Fm-3m", "property": "magnetocrystalline anisotropy and orbital moments", "method": {"name": "r²SCAN with spin–orbit coupling, by second variation with a local stand-in for r²SCAN's exchange–correlation kernel in the spins' response", "program": "dft", "known_error": "On 20 ferromagnetic metals in our tests, given their measured structures and orders, it had the measured easy direction for 15 and the anisotropy constant within a factor of two for 10, but another order can reverse its sign."}, "notes": ["The finest k-mesh has 343 points, with 80 empty bands and a smearing of 0.1 eV.", "By its cubic symmetry the crystal has no anisotropy of second order.", "The remaining notes are on the crystal's structure and ground state.", "r²SCAN+U can choose the wrong magnetic order, or give one to a crystal that really has none."], "caution": "The crystal's structure or ground state is in some doubt; see the notes after the results.", "values": {"anisotropy_constant_MJ_per_m3": null}, "structure": {"cell": {"a": 7.988}, "sites": [["Ba", "8c", 0.25, 0.25, 0.25], ["Mn", "4a", 0, 0, 0], ["Rh", "4b", 0.5, 0.5, 0.5], ["O", "24e", 0.2492, 0, 0]], "relaxed_in": "r²SCAN+U (U = 1.7 eV on Mn)", "starting_structure": "a calculated one from the Alexandria database"}, "ground_state": {"method": "r²SCAN+U", "program": "dft", "energy_above_hull_meV_per_atom": 109, "magnetic_order": "ferromagnetic"}, "notes_on_the_results": {"notes": ["None of the figures below is given as a value, since it is an oxide or a halide that comes out as a metal, which is often false and then spoils the anisotropy.", "Spin–orbit coupling is added to the collinear state by second variation. In r²SCAN the spin moments within atomic spheres are Mn 2.88, Rh 0.90, O 0.13 μB. This calculation leaves out the U, so its moments and gap differ from the ground state's. The net spin moment gives μ₀M = 0.47 T.", "Orbital moments within atomic spheres, in second variation, with the spins along a, and positive where parallel to the atom's spin: Mn −0.004; Rh 0.082; O 0.007 μB.", "The remaining notes are on the crystal's structure and ground state.", "The crystal comes out as a metal with its U, which suits insulators: a U favours moments, and an order of charges or orbitals that would open a gap can be missed.", "The ground state leaves out spin–orbit coupling, which is strong on Rh, and can change or remove the moments, and with them the order and any gap."]}, "run_times": {"this_property": ["r²SCAN single point with force-theorem magnetic anisotropy (10 atoms, 7×7×7 k-mesh, spin-polarised): 46 s on 4 vCPUs (Intel Xeon)."]}}